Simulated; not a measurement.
{"formula": "Ca2ZnPN", "space_group": "P2_1/m", "property": "Seebeck coefficient against doping and temperature", "of": {"carriers": "holes"}, "method": {"name": "Boltzmann equation at a constant relaxation time, on r²SCAN's bands with spin–orbit coupling", "program": "The DFT code and BoltzTraP2 26.3.1", "known_error": "In our only tests with gaps over 1 eV in r²SCAN, on three oxides and TiCoSb, whose gaps reach 2.2 eV, it fell short of all 14 measured coefficients, typically by a third."}, "notes": ["BoltzTraP2 interpolated the bands from 573 k-points that symmetry leaves distinct, and misses further points near the edges by about 1 meV.", "Each mass is that of one parabolic band with as many holes and the same conductivity or Seebeck coefficient. Those are of the holes alone, and count the undoped crystal's own among them.", "While one sign of carrier conducts, the coefficient depends on how the relaxation time changes with energy, and not on its length. The second set of values has scattering in proportion to the density of states, which in doped crystals missed measurements by more, nearly always falling short, and sometimes had the wrong sign.", "The highest power factor is sought among the dopings of 10¹⁷ to 10²¹ per cm³ that give the coefficient the carriers' own sign, and leave the Fermi level within 0.5 eV of the gap.", "Doping only moves the Fermi level in the static crystal's bands, which is crude at 10²¹ per cm³. Phonon drag and polarons are left out, and whether the crystal can be so doped or so heated isn't calculated.", "The remaining notes are on the crystal's structure and ground state.", "The gap in r²SCAN is typically 20 to 30% too narrow, by our tests."], "caution": "Some of these results are doubtful; see the notes after them.", "structure": {"cell": {"a": 6.582, "b": 3.768, "c": 7.902, "beta": 107.37}, "sites": [["Ca", "2e", 0.1739, 0.25, 0.3755], ["Ca", "2e", 0.194, 0.25, 0.9657], ["Zn", "2e", 0.5264, 0.25, 0.7457], ["P", "2e", 0.6902, 0.25, 0.3029], ["N", "2e", 0.8301, 0.25, 0.8271]], "relaxed_in": "r²SCAN", "starting_structure": "a calculated one from the Alexandria database"}, "values": {"net_doping_per_cm3": [1e+18, 1e+19, 1e+20, 1e+21], "seebeck_coefficient_microvolt_per_K": {"300 K": [436, 244, 93, 20], "600 K": [539, 343, 166, 42], "900 K": [589, 401, 213, 62]}, "seebeck_coefficient_with_scattering_by_density_of_states_microvolt_per_K": {"300 K": [377, 189, 49, 11], "600 K": [471, 276, 105, 23], "900 K": [528, 333, 151, 32]}, "seebeck_coefficient_by_axis_microvolt_per_K": {"best conducting": {"300 K": [437, 245, 95, 23], "600 K": [541, 345, 168, 45], "900 K": [596, 405, 217, 66]}, "second": {"300 K": [436, 244, 92, -11], "600 K": [535, 339, 160, 5], "900 K": [567, 389, 199, 23]}, "third": {"300 K": [425, 232, 73, -13], "600 K": [504, 307, 120, -12], "900 K": [487, 346, 153, 1]}}, "conductivity_over_relaxation_time_1e18_per_ohm_m_s": {"300 K": [0.081, 0.8, 7.4, 52], "600 K": [0.074, 0.73, 6.9, 51], "900 K": [0.069, 0.67, 6.5, 49]}, "conductivity_over_relaxation_time_by_axis_1e18_per_ohm_m_s": {"best conducting": {"300 K": [0.2, 2.0, 19, 140], "600 K": [0.19, 1.9, 18, 140], "900 K": [0.18, 1.7, 17, 130]}, "second": {"300 K": [0.025, 0.25, 2.3, 12], "600 K": [0.023, 0.23, 2.1, 11], "900 K": [0.021, 0.2, 1.9, 10]}, "third": {"300 K": [0.014, 0.14, 1.1, 1.7], "600 K": [0.011, 0.11, 0.86, 1.7], "900 K": [0.0084, 0.079, 0.66, 1.7]}}, "undoped_seebeck_coefficient_microvolt_per_K": {"600 K": 516, "900 K": 372}, "undoped_seebeck_coefficient_with_scattering_by_density_of_states_microvolt_per_K": {"600 K": 951, "900 K": 648}, "undoped_seebeck_coefficient_by_axis_microvolt_per_K": {"best conducting": {"600 K": 757, "900 K": 532}, "second": {"600 K": -144, "900 K": -92}, "third": {"600 K": -261, "900 K": -256}}, "undoped_conductivity_over_relaxation_time_1e18_per_ohm_m_s": {"600 K": 0.00014, "900 K": 0.011}, "undoped_conductivity_over_relaxation_time_by_axis_1e18_per_ohm_m_s": {"best conducting": {"600 K": 0.00031, "900 K": 0.025}, "second": {"600 K": 5.9e-05, "900 K": 0.0045}, "third": {"600 K": 4.4e-05, "900 K": 0.0032}}, "undoped_carriers_of_each_sign_per_cm3": {"600 K": 1400000000000000.0, "900 K": 1.2e+17}, "fermi_level_below_the_valence_band_top_eV": {"300 K": [-0.07, 0.0, 0.11, 0.41], "600 K": [-0.19, -0.07, 0.08, 0.4], "900 K": [-0.34, -0.16, 0.04, 0.39]}, "conductivity_mass_in_electron_masses": {"300 K": [0.35, 0.35, 0.38, 0.54], "600 K": [0.38, 0.38, 0.41, 0.56], "900 K": [0.42, 0.42, 0.44, 0.58]}, "seebeck_mass_in_electron_masses": {"300 K": [0.64, 0.65, 0.72, 0.68], "600 K": [0.71, 0.72, 0.76, 0.7], "900 K": [0.75, 0.75, 0.77, 0.71]}, "highest_power_factor_over_relaxation_time_1e10_W_per_m_K2_s": {"300 K": 6.5, "600 K": 20, "900 K": 33}, "doping_at_that_power_factor_per_cm3": {"300 K": 6e+19, "600 K": 2e+20, "900 K": 2e+20}, "seebeck_coefficient_at_that_power_factor_microvolt_per_K": {"300 K": 119, "600 K": 125, "900 K": 150}, "gap_of_these_bands_eV": 1.17}, "ground_state": {"method": "r²SCAN", "program": "dft", "energy_above_hull_meV_per_atom": 16, "magnetic_order": "none"}, "notes_on_the_results": {"notes": ["The bands have a gap of 1.17 eV, against a gap of 1.18 eV without spin–orbit coupling.", "Within 0.3 eV of their top, the valence bands have maxima at Γ (one valley).", "The undoped values hang on the gap, and the coefficient above all on the assumption that electrons and holes have the same relaxation time. At 600 K they hold only for a perfect crystal, since a real one's defects can outnumber so few carriers. At 600 K the coefficient can be tens of μV/K off, since the sums count no state over 18 kT from the Fermi level. At 300 K the gap is too wide for the sums to give them.", "The values without an axis are for grains of all orientations side by side. In so low a symmetry the axes are the conductivity's principal ones, which are found anew at each doping and temperature. It can conduct under 5% as well along the third as it does at best, so the coefficient there is of little use, and a few carriers of the other sign can set it."]}, "run_times": {"this_property": ["r²SCAN+SOC single point with band energies, 4 runs (10 atoms, 50 k-points): from 11 s (bands at 63 k-points) to 30 s (bands at 292 k-points) on 16 vCPUs, summing to 94 s.", "BoltzTraP2, band interpolation and Boltzmann transport (10 atoms, 8 bands, 573 irreducible k-points): 27 s on 4 vCPUs (AMD EPYC).", "BoltzTraP2, band interpolation and search for valleys (10 atoms, 8 bands, 573 irreducible k-points): 17 s on 4 vCPUs (AMD EPYC).", "Together these used 28 vCPU-minutes."]}}